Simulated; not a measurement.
{"formula": "Ni", "space_group": "Fm-3m", "property": "the elastic constants, and the bulk, shear and Young's moduli", "method": {"name": "small strains, starting from the crystal as relaxed in AM05", "program": "VASP 6.6.1", "run_in": "AM05", "as_run": ["VASP strained the relaxed crystal, in AM05."], "in_general": "The cell is strained slightly along each independent direction, its atoms are relaxed, and the elastic constants are read from the stresses, in the ground state's own method and magnetic order. The moduli are Hill's means for a dense polycrystal at 0 K. They say how a perfect crystal gives at first, and nothing of when it yields or breaks. Our DFT code, VASP or ABINIT gives the forces and stresses, and our own scripts fit the constants to them. Outside our DFT code they also relax the atoms, and they correct VASP's stress for its cutoff."}, "notes": ["VASP strained the relaxed crystal, in AM05."], "values": {"bulk_modulus_in_GPa": 230, "shear_modulus_in_GPa": 111, "Young's_modulus_in_GPa": 287}, "structure": {"cell": {"a": 3.461}, "sites": [["Ni", "4a", 0, 0, 0]], "relaxed_in": "AM05", "starting_structure": "a measured one from the Crystallography Open Database"}, "notes_on_the_results": {"notes": ["Elastic constants in GPa (atoms relaxed under strains of about 2%): C₁₁ = 320, C₁₂ = 184, C₄₄ = 154.", "A polycrystal, by Hill's mean: bulk modulus 230 GPa, shear modulus 111 GPa, Young's modulus 287 GPa, Poisson's ratio 0.29."]}, "run_times": {"this_calculation": ["The learned potential PET-OMat, finite-difference Hessian to precondition DFT's relaxation, 3 runs (1 atom): 1 s each on 4 vCPUs (Intel Xeon), summing to 3 s.", "VASP, AM05 relaxation in a fixed cell for the elastic constants, 3 runs (1 atom, 33×33×33 k-mesh, spin-polarised, 1 step): 37 s to 4.7 min each on 16 vCPUs, summing to 9.8 min.", "Together these used 2.6 vCPU-hours."]}}